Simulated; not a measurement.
{"step": "RhCl(CO)2* + BH2* → Rh(CO)2* + BH2Cl*", "face": "Rh(111)", "about": "Part of a network of reactions for the thermal atomic layer deposition of Rh on itself. The slab was cut from the crystal at rev-vdW-DF2's lattice (a = 3.811 Å), and is 6.6 Å thick, with its lowest 50% of atoms held. In rev-vdW-DF2's tests of this slab with Cl, CO and an adatom, a finer k-mesh than the energies' moved an energy of adsorption by up to 0.01 eV (0.6%), a wider cell (where the site was the same) by 0.04 eV (2.1%), and more held layers by 0.06 eV (3.0%), where the percentages are of those energies' mean size. The clean slab has no moment in rev-vdW-DF2, but r²SCAN+rVV10 has a magnetic state that is 3 meV an atom lower, which isn't used.", "method": "Plane-wave PAW DFT in our DFT code. rev-vdW-DF2 made the structures and vibrations, from starts that learned potentials proposed, and r²SCAN+rVV10, optB88-vdW and RPBE are single points on those structures. optB88-vdW is close kin to rev-vdW-DF2, so their agreement shows little, and RPBE has no dispersion, so it binds large fragments too weakly. A star marks what is adsorbed. Each fragment is alone in its cell on a clean face, where a film that grows is crowded and rough. Energies are electronic, with no zero-point energy unless they say so. The slab is Rh64, with its lowest 32 atoms held, in a cell of 1.01 nm² by 22.5 Å, with a dipole correction. Its k-mesh is 2×2 shifted for structures and 3×3 shifted for energies, which are extrapolated from a Gaussian smearing of 0.2 eV. Each energy had a search for lower electronic states. rev-vdW-DF2's also tested for a magnet, and the other methods have spin only where it found one. Wavenumbers are with the slab held still, so by the reduced mass the stretch of a bond to one of its atoms is too low, by up to about half where that atom is much the lighter. Reactants and products are each at their lowest found, and apart, from runs that aren't among those timed here. For a metal complex that any cycle doses, a whole silane, H2, O2, O3 and N2O, that is only among the forms in which it lands from the gas. Atoms count as bonded within 1.22 times the sum of their covalent radii plus 0.1 Å, and hollows of different stacking aren't told apart.", "search": "The learned potential PET-MAD began 18 scans and 40 guesses with the bonds half made, and refined the lowest, which it also tried at 24 other places. Another learned potential climbed from 32 copies of the lowest tops. DFT tried 2 of the lowest paths, and a lower one may exist. Moves between sites and conformers are taken to be faster than the step. One calculator jumped between all these structures, which is the likely cause of any warning on its trajectory's energy.", "known_errors": ["Against 15 barriers of small molecules on Ru, Rh, Ir and NiAl, derived from measurements (three are those of functionals that match molecular beams, one of them RPBE), the mean absolute error was 0.41 eV (46% of the mean size) in rev-vdW-DF2, 0.50 (55%) in r²SCAN+rVV10, 0.35 (39%) in optB88-vdW and 0.16 (18%) in RPBE. On average rev-vdW-DF2 put the 7 from the gas 0.56 eV (77%) too low, the 5 splittings on the surface 0.29 eV (31%) too low and the 3 recombinations 0.28 eV (22%) too high. In rev-vdW-DF2, 29 differences between them of over 0.2 eV (0.87 on average) were 58% off, and 86% had the right sign. So rev-vdW-DF2 missed our pass mark (0.2 eV and 25%, with differences under 50% off and 85% right in sign). RPBE met it. Trends between faces are barely tested. No measured case had a halogen, a precursor or a large ligand, or was on Mo or a silicide.", "In all 26 whole reactions that were checked against tabulated enthalpies (of metal halides, carbonyls and RuO₄), all four methods put the way from the gaseous precursor to the film too far uphill, by a mean 1.6 to 1.9 eV a molecule (47% to 57% of the mean size). Their spread doesn't show this error, and how it's shared among the steps is unknown.", "A random 162 steps were searched again on PET-MAD alone, about three times as hard and from another seed. In rev-vdW-DF2 its top was over 0.1 eV lower (about 14% of a typical barrier) in 24, and that much higher in 11. Only 10 of the lower ones were converged saddles that lead to the products, and those were at most 0.5 eV lower.", "As a test of the program alone, VASP made r²SCAN+rVV10 single points on the same structures for 1099 steps of smaller fragments without spin. Its barriers differed from our DFT code's by a mean 0.004 eV (0.6% of their mean size), and by at most 0.03."], "outcome": "The top is a saddle that was converged on DFT's forces, with a negative curvature along its mode. DFT relaxations from its two sides gave the structures before and after it. Those could stop at 0.05 eV/Å, so either may be a shelf and no true minimum.", "top_above_the_reactants_eV": {"rev-vdW-DF2": 0.63, "r²SCAN+rVV10": 0.7, "optB88-vdW": 0.65, "RPBE": 0.67, "range": "0.07 eV, 11% of their mean size (0.07 eV without RPBE)"}, "reaction_energy_eV": {"rev-vdW-DF2": 0.14, "r²SCAN+rVV10": 0.13, "optB88-vdW": 0.25, "RPBE": 0.17, "range": "0.12 eV, 70% of their mean size (0.12 eV without RPBE)", "signs": "agree"}, "rates": {"about": "By transition-state theory, at kT/h over the highest in free energy of the top and the two sides, with no tunnelling, diffusion or count of equivalent paths. Where two fragments meet, a constant is per site, and is to be multiplied by both coverages. The adsorbate's atoms vibrate harmonically on a rigid slab, with imaginary modes and those under 50 cm⁻¹ raised to that, which understates the entropy of what is loosely bound.", "°C": [200, 300, 400], "forward": {"rev-vdW-DF2_zero_point_change_to_the_top_eV": 0.0, "rev-vdW-DF2_prefactor_over_the_top_at_300_°C_per_s": "2.2e+12", "log10_rate_constant_per_s": {"rev-vdW-DF2": [5.6, 6.8, 7.6], "r²SCAN+rVV10": [4.9, 6.2, 7.1], "optB88-vdW": [5.4, 6.6, 7.4], "RPBE": [5.2, 6.5, 7.3], "range": [0.7, 0.6, 0.5], "range_without_RPBE": [0.7, 0.6, 0.5]}}, "backward": {"rev-vdW-DF2_zero_point_change_to_the_top_eV": -0.01, "rev-vdW-DF2_prefactor_over_the_top_at_300_°C_per_s": "6.4e+12", "log10_rate_constant_per_s": {"rev-vdW-DF2": [7.5, 8.5, 9.2], "r²SCAN+rVV10": [6.8, 7.9, 8.7], "optB88-vdW": [8.5, 9.3, 9.9], "RPBE": [7.5, 8.5, 9.2], "range": [1.7, 1.4, 1.2], "range_without_RPBE": [1.7, 1.4, 1.2]}}}, "in_rev-vdW-DF2": {"apart": {"RhCl(CO)2*": "Rh to 3 Rh; C to 1 Rh (×2); Cl to 2 Rh", "BH2*": "B to 3 Rh; H to 1 Rh", "Rh(CO)2*": "Rh to 3 Rh; C to 1 Rh; C to 3 Rh", "BH2Cl*": "B to 3 Rh; H to 1 Rh (×2); Cl to 1 Rh"}, "along_the_path": {"before": {"eV_against_the_top_on_the_structures_mesh": -0.41, "parting_Rh1–Cl6_Å": 2.52, "forming_Cl6–B7_Å": 3.38, "bonded": "Rh to 3 Rh; C to 1 Rh (×2); Cl to 1 Rh; B to 3 Rh; H to 1 Rh"}, "top": {"eV_against_the_top_on_the_structures_mesh": 0.0, "parting_Rh1–Cl6_Å": 2.55, "forming_Cl6–B7_Å": 2.28, "bonded": "Rh to 3 Rh; C to 1 Rh (×2); Cl to 1 Rh; B to 3 Rh; H to 1 Rh (×2)"}, "after": {"eV_against_the_top_on_the_structures_mesh": -0.22, "parting_Rh1–Cl6_Å": 3.81, "forming_Cl6–B7_Å": 1.8, "bonded": "Rh to 3 Rh; C to 1 Rh (×2); B to 3 Rh; H to 1 Rh (×2)"}}, "at_the_top": {"bonds_to_the_slab_Å": {"Rh1–Rh(s)": [2.55, 2.68, 2.74], "C2–Rh(s)": [1.95], "C4–Rh(s)": [1.96], "Cl6–Rh(s)": [2.53], "B7–Rh(s)": [2.08, 2.1, 2.13], "H8–Rh(s)": [1.82], "H9–Rh(s)": [1.9]}, "own_bonds_Å": {"Rh1–C2": 2.0, "C2–O3": 1.18, "Rh1–C4": 2.01, "C4–O5": 1.18, "Rh1–Cl6": 2.55, "Cl6–B7": 2.28, "B7–H8": 1.31, "B7–H9": 1.28}, "bader_charge_e": -0.4, "bader_charges_e": {"Rh1": 0.34, "C2": 0.85, "O3": -1.08, "C4": 0.82, "O5": -1.07, "Cl6": -0.43, "B7": 0.95, "H8": -0.37, "H9": -0.41}, "work_function_eV": {"clean": 5.43, "with_it": 5.57}, "d_band_centre_of_the_bonded_atoms_when_clean_eV": -1.77, "largest_move_of_a_slab_atom_Å": 0.21, "wavenumbers_cm-1": "119i 46 62 85 90 107 150 172 205 209 295 364 379 390 400 407 429 439 479 524 653 722 1050 1792 1811 1870 2019", "structure_Å": "Rh1 0.00 0.00 2.16; C2 -0.73 -1.86 2.00; O3 -1.12 -2.53 2.89; C4 -1.79 0.92 2.17; O5 -2.42 1.27 3.09; Cl6 2.25 -1.11 2.64; B7 3.76 -2.35 1.48; H8 4.82 -1.69 1.86; H9 3.65 -3.54 1.96; Rh(s) -1.74 0.80 0.21; Rh(s) -0.39 -1.66 0.09; Rh(s) 1.01 0.79 -0.04; Rh(s) 2.30 -1.55 0.15; Rh(s) 3.66 -3.94 0.10; Rh(s) 5.06 -1.54 0.07"}}, "notes_on_the_results": {"doubts": ["Rh(CO)2* has a ligand that touches its Rh only by another atom than the usual C, which is 2.59 Å away."]}, "run_times": ["a search for a fragment's poses with the learned potential PET-MAD (70 atoms): 605 s on 16 vCPUs (AMD EPYC).", "a search for a step's saddles with the learned potential PET-MAD (73 atoms): 1,119 s on 16 vCPUs (AMD EPYC).", "rev-vdW-DF2 search for a saddle and its ends in our DFT code, with the learned potential PET-MAD choosing the steps (73 atoms): 1,171 s on 16 vCPUs (Intel Xeon).", "rev-vdW-DF2 relaxation of a slab in our DFT code (64 atoms): 27 s on 16 vCPUs (AMD EPYC).", "rev-vdW-DF2 single point on a slab in our DFT code, with a search for lower electronic states, 3 runs (64 to 73 atoms): 21 to 339 s each on 16 vCPUs (AMD EPYC).", "r²SCAN+rVV10 single point on a slab in our DFT code, with a search for lower electronic states, 2 runs (64 to 73 atoms): 103 to 733 s each on 16 vCPUs (AMD EPYC, Intel Xeon).", "optB88-vdW single point on a slab in our DFT code, with a search for lower electronic states, 2 runs (64 to 73 atoms): 43 to 94 s each on 16 vCPUs (AMD EPYC).", "RPBE single point on a slab in our DFT code, with a search for lower electronic states, 2 runs (64 to 73 atoms): 26 to 35 s each on 16 vCPUs (AMD EPYC).", "searches for saddles and their ends with a learned potential, and not DFT (73 atoms): 34 s on one shared H100.", "rev-vdW-DF2 force constants of an adsorbate by finite differences in our DFT code, 2 runs (73 atoms): 409 to 425 s each on 16 vCPUs (AMD EPYC)."]}